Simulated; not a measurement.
{"formula": "C16H12F3NO2", "space_group": "P-1", "property": "spin–orbit splittings at the band edges", "method": {"name": "r²SCAN with spin–orbit coupling", "program": "dft", "known_error": "In our tests on 11 semiconductors with no atom heavier than tellurium, r²SCAN's split-off energies were typically 5% under the measured ones (in Carrier and Wei, arXiv:cond-mat/0403409), while its gaps are usually too narrow, and its spin splittings have had only one test against measurement (Sakano et al., arXiv:1205.3005)."}, "notes": ["The bands, and so the gap, were made self-consistent with spin–orbit coupling, with no atom moved.", "The crystal has an inversion, which with time reversal keeps every level twofold, so no band's spins are split.", "Coordinates of k are in the reciprocal axes of the conventional cell."], "caution": "The crystal's structure or ground state is in some doubt; see the notes after the results.", "values": {"r²SCAN_gap_without_the_coupling_eV": 1.67, "r²SCAN_gap_with_the_coupling_eV": 1.67, "valence_top_at": "near k = (0.42, 0.08, 0.42)", "conduction_bottom_at": "zone-boundary point k = (0.5, 0, 0.5)", "valence_spin_splitting_meV": 0, "valence_spin_splitting_coefficient_α_eV_Å": 0, "conduction_spin_splitting_meV": 0, "conduction_spin_splitting_coefficient_α_eV_Å": 0}, "structure": {"cell": {"a": 8.062, "b": 9.347, "c": 10.364, "alpha": 76.48, "beta": 76.58, "gamma": 63.43}, "sites": [["C", "2i", 0.042, 0.2236, 0.4693], ["C", "2i", 0.0486, 0.159, 0.3591], ["C", "2i", 0.207, 0.31, 0.9911], ["C", "2i", 0.2078, 0.1099, 0.2614], ["C", "2i", 0.1992, 0.238, 0.4849], ["C", "2i", 0.1964, 0.3083, 0.6017], ["C", "2i", 0.2316, 0.1389, 0.0177], ["C", "2i", 0.2197, 0.8196, 0.0518], ["C", "2i", 0.2253, 0.0464, 0.1377], ["C", "2i", 0.2612, 0.875, 0.1497], ["C", "2i", 0.269, 0.6562, 0.0578], ["C", "2i", 0.3471, 0.7622, 0.2556], ["C", "2i", 0.3592, 0.5444, 0.1618], ["C", "2i", 0.3965, 0.5981, 0.2614], ["C", "2i", 0.3629, 0.1275, 0.2815], ["C", "2i", 0.3611, 0.1889, 0.3914], ["H", "2i", 0.0859, 0.7367, 0.4602], ["H", "2i", 0.1071, 0.3811, 0.9203], ["H", "2i", 0.1581, 0.3662, 0.0818], ["H", "2i", 0.1481, 0.9046, 0.9708], ["H", "2i", 0.2577, 0.0838, 0.9296], ["H", "2i", 0.2372, 0.6157, 0.9803], ["H", "2i", 0.3394, 0.3182, 0.9431], ["H", "2i", 0.3802, 0.8019, 0.3327], ["H", "2i", 0.3995, 0.4166, 0.1648], ["H", "2i", 0.4661, 0.5125, 0.3432], ["H", "2i", 0.4876, 0.0927, 0.2073], ["H", "2i", 0.4845, 0.201, 0.4026], ["O", "2i", 0.1217, 0.9237, 0.7354], ["O", "2i", 0.2687, 0.7705, 0.581], ["N", "2i", 0.1255, 0.8459, 0.6539], ["F", "2i", 0.0217, 0.3947, 0.6582], ["F", "2i", 0.2834, 0.1922, 0.6991], ["F", "2i", 0.2861, 0.4068, 0.5656]], "relaxed_in": "r²SCAN+rVV10", "starting_structure": "a measured one from the Crystallography Open Database"}, "ground_state": {"method": "r²SCAN+rVV10", "program": "dft", "energy_above_hull_meV_per_atom": 362, "magnetic_order": "none"}, "notes_on_the_results": {"notes": ["Without the coupling, neither edge is a threefold level that lies clear of the other bands, so no split-off energy is given.", "The remaining notes are on the crystal's structure and ground state.", "Its volume ends 7% smaller than in the measured structure from which it began. The calculation leaves out thermal and zero-point expansion.", "In our tests on crystals of molecules, so narrow a gap in r²SCAN+rVV10 was typically 25 to 40% narrower than HSE06's, which may itself be too narrow."]}, "run_times": {"this_property": ["r²SCAN single point, 2 runs (68 atoms): 14 s (18 k-points) and 43 s (60 k-points) on 16 vCPUs (Intel Xeon).", "r²SCAN single point with band energies, 3 runs (68 atoms, 18 k-points): from 15 s (bands at 15 k-points) to 43 s (bands at 70 k-points) on 16 vCPUs (Intel Xeon), summing to 89 s.", "r²SCAN+SOC single point with band energies (68 atoms, 18 k-points, with a search for the band edges over many further k-points): 37 s on 16 vCPUs (Intel Xeon).", "Together these used 49 vCPU-minutes."]}}